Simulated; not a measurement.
{"formula": "Mn2IBr2F", "space_group": "P3m1", "property": "magnetocrystalline anisotropy and orbital moments", "method": {"name": "r²SCAN with spin–orbit coupling, in the projected form, by second variation, without the spins' canting", "program": "dft", "known_error": "On insulators with first-row d³ or high-spin d⁵ ions in our tests, it missed the measured anisotropy by up to 0.35 meV per magnetic atom. On eight of those in the DFT code, second variation missed by up to 0.13 meV, which was half of that crystal's measured value, and gave the wrong sign for one with a tiny anisotropy. r²SCAN has no unique form for spins that can tilt. On 60 random magnets with small cells, in the DFT code but with older PAW data and coarser k-meshes, the spin–orbit part in its multicollinear form, which we trust less, differed from the projected form's by a median of 21%, and had the other sign for 6."}, "notes": ["These values belong to the calculated collinear order, which may well not be the real one, and another order would have others.", "In the calculated order, spins are parallel out to 3.83 Å, and opposed in all of the Mn1–Mn2 pairs at 5.08 Å and in all at 6.36 Å. An element's sites are numbered as they come in the structure. The real crystal's pattern can be another.", "The anisotropy is for 0 K, and includes the dipolar energy. We haven't tested the orbital moments against measurements.", "The remaining notes are on the crystal's structure and ground state.", "In our tests on five chlorides and bromides, the gap in r²SCAN with a U was up to 1.5 eV too narrow. We have tested no fluoride, whose gap may be several eV too narrow.", "With spin–orbit coupling a gap in r²SCAN+U+rVV10 is usually too narrow, so it needn't be nearer the real one than the gap without.", "r²SCAN+U+rVV10 can choose the wrong magnetic order, or give one to a crystal that really has none."], "caution": "Some of these results are doubtful; see the notes after them.", "structure": {"cell": {"a": 3.832, "c": 11.222}, "sites": [["Mn", "1a", 0, 0, 0], ["Mn", "1b", "1/3", "2/3", 0.4076], ["I", "1c", "2/3", "1/3", 0.5644], ["Br", "1a", 0, 0, 0.2691], ["Br", "1b", "1/3", "2/3", 0.8607], ["F", "1c", "2/3", "1/3", 0.058]], "relaxed_in": "r²SCAN+U+rVV10 (U = 1.7 eV on Mn)", "starting_structure": "a calculated one, made by putting other elements into a structure from the Materials Project or the Crystallography Open Database and relaxing it with the learned potential PET-OMat"}, "values": {"anisotropy_constant_MJ_per_m3": -0.75, "anisotropy_energy_meV_per_magnetic_atom": -0.34, "easy_plane_at_right_angles_to": "c", "direction_is_clear_of_the_known_error": false, "orbital_moments_μB": {"spins along c": {"Mn2": 0.022, "Mn1": 0.006, "I": 0.011, "Br2": 0.003}, "spins along [1 −1 0]": {"Mn2": 0.022, "Mn1": 0.007, "I": 0.008, "Br2": 0.002}}}, "ground_state": {"method": "r²SCAN+U+rVV10", "program": "dft", "energy_above_hull_meV_per_atom": 113, "magnetic_order": "ferrimagnetic", "kind_of_order_is_decided_in_this_method": false}, "notes_on_the_results": {"notes": ["Spin–orbit coupling is added to the collinear state by second variation. In r²SCAN the spin moments within atomic spheres are Mn2 4.47, Mn1 −4.36, I 0.11, Br2 −0.07, Br1 0.08, F −0.06 μB. This calculation leaves out the U, so its moments and gap differ from the ground state's. Without spin–orbit coupling, and on a rough k-mesh, the gap is about 1.6 eV.", "The spins come out lying in the plane at right angles to c. Along c they cost 0.336 meV per magnetic atom more, so K = −0.75 MJ/m³. In our tests on insulators semilocal functionals have missed by as much as this K, so which direction is easiest is in some doubt.", "In meV per magnetic atom, the energy along [1 −1 0] less that along c is made of −0.148 from spin–orbit coupling in second variation and −0.188 from the dipolar fields between the atoms (without a sample's shape). Half the change in each element's spin–orbit energy is Mn +0.009, I −0.149, Br −0.011, F +0.003. That splits what two elements cause together equally between them, and would add up to the first part if second order were exact.", "Orbital moments are means over a site's atoms, projected on orthogonalised (Löwdin) atomic orbitals, in second variation, and positive where parallel to the atom's spin.", "The dipolar part is summed over the spin density of the run without spin–orbit coupling. It leaves out each atom's field on itself, taking an atom to be all the points that lie nearest to it. With touching spheres as the atoms, it would be −0.184 meV per magnetic atom, in place of −0.188.", "In its projected form, r²SCAN sees the spin density only along the direction that is being tested, so a tilt of the spins away from that direction has no exchange field. Symmetry lets the spins cant when they lie along some of these directions. The projected form leaves out the energy of that canting, which can exceed the whole anisotropy, and reverse its sign. Second variation in the multicollinear form, which includes canting but can also give an ion a false anisotropy, above all one of spin ½, would make the whole energy along [1 −1 0] less that along c −0.332 meV per magnetic atom, in place of −0.336.", "The finest k-mesh has 480 points, with a smearing of 0.05 eV. The directions are compared by their free energies at that smearing. The PAW data and the cutoff, of 627 eV, are the defaults of the DFT code.", "The remaining notes are on the crystal's structure and ground state.", "The crystal's relaxation began in space group Cm with 6 atoms in the primitive cell, and ended within 0.03 Å of the higher symmetry of space group P3m1.", "The magnetic order is undecided, since the lowest states are too close to rank with confidence.", "In rougher runs, whose k-points may differ, another magnetic order lies only 0.7 meV per Mn above the one that is given, and has a gap in r²SCAN+U+rVV10 that is about 0.6 eV wider."]}, "run_times": {"this_property": ["r²SCAN single point (6 atoms, 60 k-points, spin-polarised): 14 s on 4 vCPUs (Intel Xeon).", "NumPy and SciPy, dipolar sum over the spin density: 4 s on 4 vCPUs (Intel Xeon).", "r²SCAN single point with force-theorem magnetic anisotropy, continued from the converged state, 3 runs (6 atoms, 60 k-points, spin-polarised): from 21 s to 93 s (480-point k-mesh for the non-self-consistent bands) on 4 vCPUs (Intel Xeon), summing to 3.4 min.", "Together these used 15 vCPU-minutes."]}}